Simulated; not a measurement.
{"material": "amorphous SiO₂/largely crystalline HfO₂ with an oxide layer of 75% Mo and 25% Ba", "family": "dipole layers between amorphous silica and largely crystalline hafnia", "design": {"dopant": "Mo", "codopant": "Ba", "share": 25}, "added_cations_1e14_per_cm2": {"Ba": 1.81, "Mo": 5.44}, "method": "Learned potentials made this structure. NEP89 quenched the two films, and PET-MAD relaxed them, and then, with every mass set to 25 u, melted the middle of the stack at 5000 K, held it at 3200 K for 4.5 ps, cooled it to 1400 K in 9 ps and then to 100 K, and relaxed it. r²SCAN at 500 eV (PAW, Γ point, dipole correction) then relaxed it for up to 12 steps, towards 0.12 eV/Å. Atoms tagged 0 stayed where the potentials put them, and those tagged 2 moved as one body. The undoped stacks' and crystalline oxides' values were calculated beforehand in the DFT code, with the same PAW files. A threshold shift is the vacuum step of a blank, which is the same stack with a layer of HfO₂, less this stack's.", "check_against_measurements": "This method missed its check: for six elements, differences between mean shifts were 0.32 V off, where 0.25 was allowed and predicting no change gives 0.44. That supports a large change's direction, and not its size. The other quantities are unchecked. No measured shift was compared for Ba. No measured shift was compared for Mo.", "limits": "There is no silicon channel, gate metal or fixed charge, and the layer was put at the interface by hand. The potentials have no explicit long-range electrostatics. PET-MAD's energies favour large dipoles more than r²SCAN's do, so it probably exaggerates differences between layers. The slab's free faces can set its gap. The melt's height is fixed by an assumed volume for each oxide, which the added thickness mostly repeats.", "note": "This is one small glass. Its step scatters from glass to glass by 0.6 to 1.2 V, depending on the layer, so only the mean of many is a prediction. A state's shares are as the DFT code divides it among the atoms, and another division would give other shares.", "zero_of_the_shifts": "The blank only adds HfO₂ to HfO₂, which should shift nothing, yet its vacuum step lies 0.26 ± 0.05 V from that of the stack with no layer, for an unknown cause. So the zero of these shifts is unsure by about that much, and those from the blank were mostly more negative than the measured ones.", "threshold_shift_of_all_cells_V": {"mean": -0.727, "standard_error": 0.089, "cells": 125, "mean_from_the_stack_with_no_layer": -0.458}, "r2SCAN": {"vacuum_step_hafnia_less_silica_eV": -0.92, "slab_gap_eV": 2.122, "highest_filled_state_shares": {"O": 0.92, "Si": 0.04, "Hf": 0.0, "Ba": 0.04, "Mo": 0.0}, "lowest_empty_state_shares": {"O": 0.38, "Si": 0.0, "Hf": 0.04, "Ba": 0.0, "Mo": 0.59}, "threshold_shift_V": -0.046, "largest_force_left_eV_per_angstrom": 1.074, "dopants": {"Ba": {"effective_coordination_number": 4.89, "oxygen_bond_angstrom": 2.661, "share_of_its_oxygens_on_Si": 0.33, "share_of_its_oxygens_on_Hf": 0.11}, "Mo": {"effective_coordination_number": 4.06, "oxygen_bond_angstrom": 1.788, "share_of_its_oxygens_on_Si": 0.04, "share_of_its_oxygens_on_Hf": 0.46}}, "Si_O_Si_bridges": 46, "oxygens_on_one_Si": 4, "O_O_bonds": 0}, "HSE06_on_that_structure": {"vacuum_step_hafnia_less_silica_eV": -1.016, "slab_gap_eV": 3.163}, "structure_from_the_learned_potentials": {"cell_angstrom": [10.5, 10.5, 31.0], "elements": "O Si Si Si O O O Si O O O O O O O Si O O Si Si O O Si O O Si O O Si O Si O Si O Si O O O Si O O O O O Si Si O O O Si O O O O Si O O Si O O O O O Si O Si O Si Si Si O O O O Hf O O O Hf Hf O Hf O Hf Hf O O Hf O O O O Hf O O O O Hf Hf O O O Hf O O Hf O O O O Hf O Hf Hf O O Hf Hf Hf O O O O O O O O O Hf O O Hf Hf Hf Hf O O O O Hf O O O O O Ba O O Ba O Mo O O O Mo O Mo O O Mo O O Mo O O O Mo O O O O O", "tags": "0001010110010101001110110111000101111000000100001001010101111010110001011212121111122222121211121222222211212221121212112122121111212212112221111111111111111111111111111111", "positions_angstrom": [[7.743, 0.365, 5.826], [9.655, 6.299, 8.445], [7.18, 1.645, 6.701], [8.418, 6.671, 11.297], [1.966, 5.513, 6.028], [2.92, 3.849, 10.048], [10.245, 7.582, 7.66], [2.459, 9.562, 10.571], [1.995, 0.57, 11.036], [6.762, 8.245, 5.632], [7.498, 1.3, 8.279], [9.793, 0.783, 10.861], [8.402, 5.485, 7.794], [5.898, 9.632, 12.673], [0.429, 5.288, 8.366], [9.006, 1.437, 12.188], [3.124, 0.401, 7.052], [3.268, 7.054, 7.79], [1.754, 8.426, 13.071], [1.781, 3.865, 11.192], [7.076, 5.818, 11.074], [9.973, 4.476, 6.074], [5.469, 5.886, 11.37], [5.151, 7.182, 12.307], [5.882, 6.712, 7.619], [0.389, 5.732, 12.868], [7.982, 8.142, 11.788], [7.109, 10.182, 10.418], [1.796, 0.036, 7.922], [5.55, 1.588, 6.502], [4.544, 6.226, 8.377], [1.585, 8.518, 11.445], [3.195, 3.532, 8.469], [9.253, 6.756, 9.918], [0.912, 2.922, 13.711], [10.152, 3.372, 17.053], [0.33, 4.448, 13.839], [1.057, 1.199, 8.817], [6.973, 10.341, 8.828], [4.412, 6.795, 5.492], [4.245, 4.676, 7.995], [9.366, 8.758, 5.64], [4.045, 2.17, 8.578], [5.025, 4.555, 12.109], [7.913, 9.271, 6.221], [8.308, 4.665, 6.397], [7.144, 5.593, 5.593], [2.264, 9.379, 8.968], [2.165, 3.105, 12.598], [2.872, 6.86, 6.213], [5.365, 10.351, 8.47], [4.727, 6.299, 9.965], [7.734, 9.245, 7.869], [4.018, 9.341, 10.98], [6.051, 6.814, 6.007], [0.59, 2.952, 10.602], [7.751, 3.126, 6.371], [7.377, 9.6, 11.951], [0.891, 9.598, 13.782], [3.34, 8.671, 13.402], [1.146, 7.005, 13.526], [1.903, 3.441, 7.457], [9.378, 6.086, 12.443], [0.908, 4.65, 6.934], [1.262, 5.347, 11.533], [4.6, 8.683, 12.374], [0.64, 10.018, 6.951], [0.274, 8.526, 6.46], [4.538, 0.976, 7.62], [0.699, 1.358, 10.369], [1.712, 7.989, 5.822], [7.814, 2.407, 11.851], [8.317, 5.897, 20.038], [2.13, 5.868, 23.687], [9.767, 2.262, 21.255], [10.103, 2.373, 23.48], [8.562, 7.963, 21.123], [2.131, 9.369, 23.69], [4.471, 2.362, 21.426], [4.553, 5.86, 21.406], [1.548, 2.386, 15.066], [9.909, 5.806, 21.363], [8.893, 8.308, 15.125], [3.596, 9.368, 25.087], [6.261, 0.625, 23.985], [7.376, 2.376, 23.688], [4.848, 5.874, 23.503], [6.261, 7.622, 23.985], [9.003, 6.137, 16.735], [4.891, 0.622, 25.46], [5.809, 2.553, 19.946], [7.706, 4.125, 25.504], [10.013, 9.408, 21.405], [0.726, 9.302, 19.868], [0.722, 4.171, 21.853], [7.373, 9.374, 23.69], [3.228, 5.809, 19.839], [3.596, 2.367, 25.087], [8.853, 2.373, 25.068], [10.145, 7.623, 25.434], [7.705, 0.626, 25.503], [10.102, 5.872, 23.48], [3.595, 5.868, 25.085], [4.848, 9.373, 23.504], [8.696, 0.359, 21.008], [2.008, 0.58, 19.977], [2.448, 7.617, 25.503], [0.616, 2.464, 19.873], [2.448, 4.118, 25.503], [4.892, 7.619, 25.46], [1.016, 0.618, 23.968], [8.3, 2.378, 19.756], [2.056, 7.64, 20.091], [1.016, 4.118, 23.965], [8.745, 4.037, 21.55], [2.448, 0.617, 25.508], [7.248, 4.093, 20.133], [8.853, 5.872, 25.067], [1.996, 4.108, 20.216], [3.104, 2.366, 19.92], [10.146, 4.12, 25.436], [0.66, 7.584, 21.838], [10.144, 0.622, 25.436], [4.892, 4.121, 25.461], [6.028, 7.524, 21.805], [4.849, 2.375, 23.504], [5.98, 0.655, 21.724], [6.54, 6.636, 15.532], [4.601, 9.391, 21.361], [5.742, 1.649, 15.111], [2.131, 2.366, 23.689], [1.592, 2.455, 17.058], [1.016, 7.619, 23.965], [8.852, 9.372, 25.068], [6.944, 0.861, 19.872], [7.375, 5.873, 23.688], [0.701, 0.627, 21.795], [4.063, 10.162, 16.21], [7.706, 7.622, 25.502], [6.261, 4.124, 23.986], [10.101, 9.372, 23.48], [3.436, 4.134, 21.723], [3.282, 9.392, 19.814], [0.684, 8.952, 16.603], [7.927, 3.964, 15.283], [5.307, 4.295, 14.892], [6.697, 9.207, 16.273], [6.006, 4.262, 21.82], [5.442, 2.15, 11.498], [0.708, 5.875, 19.891], [10.295, 9.546, 15.32], [4.116, 5.723, 16.662], [3.742, 2.384, 16.843], [9.754, 0.575, 15.81], [7.111, 7.469, 20.06], [7.418, 4.197, 18.012], [7.555, 7.753, 16.326], [7.543, 7.718, 18.302], [5.919, 6.067, 19.792], [2.515, 5.873, 17.314], [3.458, 0.573, 21.639], [8.356, 0.035, 12.812], [8.696, 4.387, 16.769], [1.481, 5.835, 15.981], [2.064, 4.176, 18.081], [1.706, 0.818, 18.024], [4.958, 1.047, 16.57], [2.258, 7.475, 18.069], [6.122, 0.779, 18.01], [3.473, 7.638, 21.624], [10.224, 1.967, 13.149], [6.289, 9.221, 19.985]]}, "structure_after_r2SCAN": {"cell_angstrom": [10.5, 10.5, 31.0], "elements": "O Si Si Si O O O Si O O O O O O O Si O O Si Si O O Si O O Si O O Si O Si O Si O Si O O O Si O O O O O Si Si O O O Si O O O O Si O O Si O O O O O Si O Si O Si Si Si O O O O Hf O O O Hf Hf O Hf O Hf Hf O O Hf O O O O Hf O O O O Hf Hf O O O Hf O O Hf O O O O Hf O Hf Hf O O Hf Hf Hf O O O O O O O O O Hf O O Hf Hf Hf Hf O O O O Hf O O O O O Ba O O Ba O Mo O O O Mo O Mo O O Mo O O Mo O O O Mo O O O O O", "tags": "0001010110010101001110110111000101111000000100001001010101111010110001011212121111122222121211121222222211212221121212112122121111212212112221111111111111111111111111111111", "positions_angstrom": [[7.743, 0.365, 5.826], [9.655, 6.299, 8.445], [7.18, 1.645, 6.701], [8.393, 6.703, 11.286], [1.966, 5.513, 6.028], [2.89, 3.903, 10.024], [10.245, 7.582, 7.66], [2.442, 9.589, 10.576], [2.003, 0.607, 11.031], [6.762, 8.245, 5.632], [7.498, 1.3, 8.279], [9.793, 0.808, 10.835], [8.402, 5.485, 7.794], [5.89, 9.618, 12.687], [0.429, 5.288, 8.366], [9.01, 1.49, 12.137], [3.124, 0.401, 7.052], [3.268, 7.054, 7.79], [1.708, 8.505, 13.115], [1.768, 3.918, 11.172], [7.044, 5.863, 11.078], [9.973, 4.476, 6.074], [5.439, 5.897, 11.361], [5.11, 7.174, 12.338], [5.882, 6.712, 7.619], [0.364, 5.8, 12.851], [7.991, 8.184, 11.774], [7.101, 10.197, 10.416], [1.796, 0.036, 7.922], [5.55, 1.588, 6.502], [4.544, 6.226, 8.377], [1.531, 8.602, 11.489], [3.195, 3.532, 8.469], [9.241, 6.76, 9.914], [0.861, 3.005, 13.678], [9.832, 3.814, 16.826], [0.293, 4.532, 13.845], [1.057, 1.199, 8.817], [6.973, 10.341, 8.828], [4.412, 6.795, 5.492], [4.245, 4.676, 7.995], [9.366, 8.758, 5.64], [4.045, 2.17, 8.578], [4.963, 4.593, 12.114], [7.913, 9.271, 6.221], [8.308, 4.665, 6.397], [7.144, 5.593, 5.593], [2.264, 9.379, 8.968], [2.134, 3.183, 12.601], [2.872, 6.86, 6.213], [5.365, 10.351, 8.47], [4.712, 6.34, 9.963], [7.734, 9.245, 7.869], [3.99, 9.321, 10.994], [6.051, 6.814, 6.007], [0.589, 2.981, 10.589], [7.751, 3.126, 6.371], [7.363, 9.627, 11.936], [0.908, 9.68, 13.888], [3.317, 8.68, 13.418], [1.081, 7.08, 13.538], [1.903, 3.441, 7.457], [9.348, 6.128, 12.438], [0.908, 4.65, 6.934], [1.244, 5.398, 11.53], [4.576, 8.683, 12.382], [0.64, 10.018, 6.951], [0.274, 8.526, 6.46], [4.538, 0.976, 7.62], [0.707, 1.388, 10.362], [1.712, 7.989, 5.822], [7.863, 2.515, 11.845], [7.907, 6.344, 19.944], [1.671, 6.313, 23.598], [9.341, 2.708, 21.171], [9.644, 2.818, 23.392], [8.145, 8.405, 21.038], [1.672, 9.814, 23.601], [4.059, 2.803, 21.338], [4.138, 6.279, 21.323], [1.417, 2.486, 15.066], [9.488, 6.27, 21.27], [8.633, 8.644, 15.014], [3.138, 9.812, 24.999], [5.802, 1.069, 23.897], [6.917, 2.82, 23.599], [4.39, 6.318, 23.414], [5.802, 8.067, 23.897], [8.65, 6.573, 16.637], [4.433, 1.066, 25.371], [5.396, 2.978, 19.851], [7.248, 4.569, 25.415], [9.6, 9.836, 21.313], [0.326, 9.716, 19.769], [0.269, 4.612, 21.768], [6.915, 9.819, 23.602], [2.848, 6.18, 19.723], [3.138, 2.812, 24.999], [8.394, 2.818, 24.979], [9.687, 8.068, 25.346], [7.246, 1.07, 25.414], [9.643, 6.317, 23.392], [3.136, 6.312, 24.996], [4.389, 9.818, 23.416], [8.284, 0.775, 20.894], [1.602, 1.0, 19.91], [1.99, 8.062, 25.415], [0.183, 2.918, 19.783], [1.99, 4.563, 25.414], [4.433, 8.064, 25.372], [0.558, 1.063, 23.88], [7.886, 2.811, 19.693], [1.65, 8.075, 19.925], [0.558, 4.562, 23.877], [8.315, 4.49, 21.457], [1.989, 1.062, 25.42], [6.842, 4.532, 20.039], [8.394, 6.316, 24.979], [1.558, 4.526, 20.16], [2.68, 2.801, 19.853], [9.688, 4.564, 25.348], [0.238, 8.028, 21.742], [9.685, 1.067, 25.347], [4.433, 4.566, 25.373], [5.592, 7.983, 21.714], [4.39, 2.819, 23.416], [5.552, 1.094, 21.636], [6.129, 7.263, 15.434], [4.188, 9.816, 21.256], [5.395, 2.291, 14.99], [1.672, 2.811, 23.601], [1.25, 2.877, 16.992], [0.557, 8.064, 23.877], [8.393, 9.817, 24.979], [6.541, 1.292, 19.783], [6.916, 6.318, 23.6], [0.274, 1.064, 21.697], [3.838, 10.691, 16.011], [7.248, 8.067, 25.414], [5.802, 4.568, 23.898], [9.643, 9.817, 23.392], [2.994, 4.572, 21.656], [2.884, 9.832, 19.693], [0.25, 9.203, 16.716], [7.505, 4.452, 15.178], [4.764, 5.011, 14.857], [6.589, 9.773, 16.175], [5.567, 4.688, 21.729], [5.526, 2.121, 12.271], [0.314, 6.326, 19.815], [10.105, 9.772, 15.275], [4.445, 5.988, 17.369], [3.428, 2.857, 16.865], [9.543, 0.816, 15.654], [6.693, 7.909, 19.975], [7.132, 4.581, 17.927], [7.26, 8.235, 16.254], [7.127, 8.152, 18.206], [5.519, 6.498, 19.735], [2.726, 6.129, 17.423], [3.038, 0.998, 21.546], [8.314, 0.113, 12.783], [8.338, 4.822, 16.632], [2.362, 5.881, 15.758], [1.711, 4.614, 18.028], [1.31, 1.254, 17.956], [4.659, 1.596, 16.462], [2.102, 7.753, 17.905], [5.82, 1.269, 17.867], [3.031, 8.056, 21.467], [10.225, 2.013, 13.097], [5.874, 9.668, 19.889]]}, "run_times": ["melt and quench of 2 cells with the learned potential PET-MAD, 64 runs (172 atoms): 2,215 to 5,011 s each on 4 vCPUs (AMD EPYC, Intel Xeon).", "r²SCAN relaxation, 128 runs (172 atoms): 112 to 2,247 s each on 16 vCPUs (AMD EPYC, Intel Xeon).", "HSE06 single point, 4 runs (172 atoms): 556 to 752 s each on 16 vCPUs (AMD EPYC, Intel Xeon)."]}